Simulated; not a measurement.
{"formula": "Cu2HgO", "space_group": "I4_1/amd", "property": "band gap", "method": {"name": "HSE06, without phonons or spin–orbit coupling, but for the values that name the coupling", "program": "dft", "known_error": "In our tests on 80 compounds of Cu or Ag, HSE06 missed the measured gap by 0.35 eV on average, and was usually too narrow."}, "notes": ["HSE06's band edges were sought on its k-mesh, at points where the ground state's bands lie at or near their edges, and where its own levels pointed to a narrower gap. So a place that symmetry doesn't fix is usually taken from those bands, and is only rough.", "The change that spin–orbit coupling makes to the gap is from HSE06 made self-consistent with it.", "Coordinates of k are in the reciprocal axes of the conventional cell.", "The remaining notes are on the crystal's structure and ground state.", "r²SCAN binds monovalent Cu in oxides too weakly against divalent Cu and the metal, by about 0.1 eV for each Cu atom in our test against measurement. So it makes Cu₂O unstable against CuO and Cu, though the real one is stable."], "structure": {"origin_choice": 2, "cell": {"a": 5.207, "c": 10.319}, "sites": [["Cu", "8c", 0, 0, 0], ["Hg", "4b", 0, 0.25, 0.375], ["O", "4a", 0, 0.75, 0.125]], "relaxed_in": "r²SCAN", "starting_structure": "a calculated one from the Alexandria database"}, "values": {"band_gap_eV": 1.6, "gap_type": "direct", "valence_top_at": "near k = (0.4, 0, 0)", "conduction_bottom_at": "near k = (0.4, 0, 0)", "least_direct_gap_eV": 1.6, "band_gap_with_spin_orbit_eV": 1.51, "least_direct_gap_with_spin_orbit_eV": 1.51}, "ground_state": {"method": "r²SCAN", "program": "dft", "energy_above_hull_meV_per_atom": 45, "band_gap_eV": 0.97, "band_gap_with_spin_orbit_eV": 0.9, "magnetic_order": "none"}, "run_times": {"this_property": ["HSE06 single point with band energies, 3 runs (8 atoms): from 10 s (5×5×5 k-mesh, bands at 1 k-point) to 29 s (5×5×5 k-mesh, bands at 3 k-points) on 16 vCPUs (Intel Xeon), summing to 52 s.", "HSE06+SOC single point with band energies (8 atoms, 32 k-points, bands at 2 k-points): 64 s on 16 vCPUs (Intel Xeon).", "Together these used 31 vCPU-minutes."]}}